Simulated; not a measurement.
{"formula": "Ag5Au6", "space_group": "C2/m", "property": "orbital make-up of the electronic states", "method": {"name": "r²SCAN, with Löwdin's projections of the states", "program": "our DFT code", "known_error": "In our tests on 61 crystals, our DFT code and VASP agreed within 0.05 eV on a centre and 1 point on a share nine times in ten, but another choice of orbitals often changes a share by 10 to 60% of itself, and typically moves a centre by 0.1 eV, or by 0.3 for an early metal's d and 0.7 for a metal's p."}, "notes": ["Our DFT code projects the states on free atoms' orbitals, made orthogonal by Löwdin's method, and our own script averages over energy, so counts and shares are approximate.", "A shell's centre is the mean energy of the middle 80% of its filled states, over all its element's atoms, and its marks are the means around their 10% and 90% points. Its count includes its share of the bonds, so a formally empty shell has one too.", "Energies are from the Fermi level, and states are counted down to −12 eV. A shell may have gaps between its marks, so its centre is a mean and needn't be a level. Weight in a distant band can pull a mark far out, and the centre too.", "Densities of states are of both spins, and are converged to about 5%, except beside narrow peaks and in dips. Those at the Fermi level are averaged over about 0.1 eV, so beside a steep edge they take in its tail.", "These states are calculated without spin–orbit coupling, which would split Au 5d."], "caution": "Some of these results are doubtful; see the notes after them.", "structure": {"cell": {"a": 8.248, "b": 10.932, "c": 4.841, "beta": 114.55}, "sites": [["Ag", "2a", 0, 0, 0], ["Ag", "4g", 0, 0.2751, 0], ["Ag", "4h", 0, 0.1365, 0.5], ["Au", "4i", 0.3096, 0, 0.8847], ["Au", "8j", 0.1885, 0.3626, 0.619]], "relaxed_in": "r²SCAN", "starting_structure": "a calculated one from the Alexandria database"}, "values": {"filled_shells": {"Ag 4d": {"electrons_per_atom": 9.9, "centre_eV": -4.54, "lower_mark_eV": -6.1, "upper_mark_eV": -2.8}, "Au 5d": {"electrons_per_atom": 9.8, "centre_eV": -4.1, "lower_mark_eV": -6.0, "upper_mark_eV": -2.4}}, "states_at_the_fermi_level_per_eV_per_atom": 0.26, "mean_states_per_eV_per_atom_in_ranges_from_the_fermi_level": {"−1.5 to 0 eV": 0.26, "−0.3 to 0 eV": 0.26, "0 to 0.3 eV": 0.27, "0 to 1.5 eV": 0.26}, "shares_at_the_fermi_level_percent": {"Au 5d": 15, "Ag 4d": 7, "the rest": 78}, "states_at_the_fermi_level_per_eV_per_atom_of_its_element": {"Ag 4d": 0.041, "Au 5d": 0.073}}, "ground_state": {"method": "r²SCAN", "program": "our DFT code", "energy_above_hull_meV_per_atom": 62, "magnetic_order": "none"}, "notes_on_the_results": {"notes": ["Within 1.5 eV of the Fermi level the density of states, per eV and atom and averaged over about 0.1 eV, is highest (0.28) at +0.40 eV. Within 1.5 eV of the Fermi level it is lowest (0.23) at +1.45 eV.", "The rest of the states lies in shells that aren't named, such as most elements' outer s, or in no orbital, as between the atoms. At the Fermi level it is so large that the named shells are a poor description. Most metals' empty p shells aren't projected on, so their neighbours' counts and shares take in part of that weight."]}, "run_times": {"this_property": ["Our DFT code, r²SCAN single point with density of states (11 atoms, 288 k-points, 1,815-point k-mesh for the density of states): 74 s on 16 vCPUs (Intel Xeon)."]}}